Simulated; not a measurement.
{"layers_of": "C", "formula": "C", "series": "Only the coverage changes.", "face": "NiAl(110)", "about": "Part of a network of reactions for the thermal atomic layer deposition of NiAl on itself. The slab was cut from the crystal at rev-vdW-DF2's lattice (a = 2.881 Å), and is 6.2 Å thick, with its lowest 50% of atoms held and Al and Ni outermost. In rev-vdW-DF2 it had the lowest surface energy of 8 endings of 5 low-index faces that aren't polar, each in its smallest cell, at chemical potentials midway between those of the film's equilibria with its two neighbouring solids. In rev-vdW-DF2's tests of this slab with Cl, CO and an adatom, a finer k-mesh than the energies' moved an energy of adsorption by up to 0.02 eV (1.2%), a wider cell (where the site was the same) by 0.01 eV (1.1%), and more held layers by 0.04 eV (2.9%), where the percentages are of those energies' mean size.", "method": "Plane-wave PAW DFT in our DFT code. rev-vdW-DF2 made the structures and vibrations, from starts that learned potentials proposed, and r²SCAN+rVV10, optB88-vdW and RPBE are single points on those structures. optB88-vdW is close kin to rev-vdW-DF2, so their agreement shows little. RPBE has no dispersion, so it binds large fragments too weakly, to the slab and to each other. A star marks what is adsorbed. Energies are electronic, with no zero-point energy unless they say so. PET-MAD ran with D3 dispersion. The slab is Al32Ni32, with its lowest 32 atoms held, in a cell of 0.94 nm² by 20 Å, with a dipole correction. Its k-mesh is 2×2 shifted for structures and 3×3 for energies, which are extrapolated from a Gaussian smearing of 0.2 eV. Each energy had a search for lower electronic states. rev-vdW-DF2's also tested for a magnet, and the other methods have spin only where it found one. Each layer is the lowest that was found with every copy whole and touching the slab, and with no atom of the slab over about 1.8 Å from its site. It has to repeat with the cell, so an order that doesn't fit is missed. Copies may not come within bonding distance, of about 1.25 single bonds, except by metal, Si or B atoms, or as bare P. Nothing here tests a layer against breaking up, or against a compound of the film.", "known_errors": ["Against 9 binding energies of H, O and small molecules on Ru, Rh and Ir, derived from measurements, the mean absolute error was 0.33 eV (29% of the mean size) in rev-vdW-DF2, 0.49 (43%) in r²SCAN+rVV10, 0.33 (29%) in optB88-vdW and 0.29 (25%) in RPBE. In rev-vdW-DF2, all of them were too strong. RPBE's error is mostly that of NH₃ and two alkanes, which it binds too weakly or not at all. In rev-vdW-DF2, 7 differences between them of over 0.2 eV (0.61 on average) were 25% off, and 100% had the right sign. So rev-vdW-DF2 missed our pass mark (0.2 eV and 25%, with differences under 50% off and 85% right in sign). Trends between faces are barely tested. No measured case had a halogen, a precursor or a large ligand, or was on Mo or a compound.", "Against the 7 densest layers seen in vacuum on Ru and Rh, the mean absolute error was 0.10 of a layer (17% of the mean size) in rev-vdW-DF2, 0.14 (23%) in r²SCAN+rVV10, 0.10 (17%) in optB88-vdW and 0.08 (14%) in RPBE. Ours end where one more molecule binds by under 30 kT, partly at assumed temperatures, and Cl's and Br's were 56% and 31% too dense in rev-vdW-DF2, though slow sticking may limit the measured ones. Against 2 measured falls of binding with coverage on Ru, the mean absolute error was 0.18 eV (41% of the mean size) in rev-vdW-DF2, 0.15 (34%) in r²SCAN+rVV10, 0.18 (40%) in optB88-vdW and 0.07 (16%) in RPBE. So rev-vdW-DF2 met our pass mark (20% in the layers, and 0.2 eV and 50% in the falls). No measured case was of a large ligand, or on Mo or a compound.", "For 42 random fragments and faces, a search twice as long from another seed differed by 0.010 eV a copy on average over 216 counts (4% of their mean change with coverage), and 0.24 at worst, where no atom of the slab had moved by over 0.8 Å. Where one had, it was 0.037 eV a copy on average over 69 counts (11% of their mean change with coverage), and 0.23 at worst.", "In 54 random cases with no spin in the narrower cells, VASP's r²SCAN+rVV10 gave the changes in a copy's mean energy with coverage within 0.011 eV of this program's on average (2.4% of their mean size), and 0.05 eV at worst."], "search": "At each count the learned potential PET-MAD began 64 to 96 relaxations, of ordered and random arrangements and of changes to the lowest. Another learned potential also ranked the lowest, with short anneals. DFT relaxed up to 4 of each count, and a lower one may exist.", "reaction": "CH4(g) → C* + 2 H2(g)", "how_to_read": "A further copy's energy is the mean for those added since the row before. Structures have z from the clean slab's highest atom. Only the last listed copy vibrates, with everything else still, and it needn't be a typical one.", "clean_face_in_rev-vdW-DF2": {"sides_Å": [[9.98, 0.0], [-3.33, 9.41]], "repeats_of_its_smallest_cell": 8, "work_function_eV": 4.89, "highest_atoms_Å": "Al 5.82 4.70 -2.10; Al 0.83 4.70 -2.10; Al 4.16 2.35 -2.10; Al 7.48 0.00 -2.10; Al 9.15 2.35 -2.10; Al 2.49 0.00 -2.10; Al 2.49 7.06 -2.10; Al 7.48 7.06 -2.10; Ni 4.99 7.06 -2.13; Ni 0.00 7.06 -2.13; Ni 3.33 4.70 -2.13; Ni 6.65 2.35 -2.13; Ni 8.32 4.70 -2.13; Ni 1.66 2.35 -2.13; Ni 4.99 0.00 -2.13; Ni 9.98 0.00 -2.13; Al 4.16 5.88 0.00; Al -0.83 5.88 0.00; Al 2.49 3.53 0.00; Al 5.82 1.18 0.00; Al 7.48 3.53 0.00; Al 0.83 1.18 0.00; Al 0.83 8.23 0.00; Al 5.82 8.23 0.00; Ni 6.65 5.88 -0.18; Ni 1.66 5.88 -0.18; Ni 4.99 3.53 -0.18; Ni 8.32 1.18 -0.18; Ni 0.00 3.53 -0.18; Ni 3.33 1.18 -0.18; Ni 3.33 8.23 -0.18; Ni -1.66 8.23 -0.18"}, "layers": [{"copies": 1, "per_nm²": 1.1, "each_further_copy_eV": {"rev-vdW-DF2": 2.02, "r²SCAN+rVV10": 2.08, "optB88-vdW": 2.0, "RPBE": 2.4, "range": "0.40 eV, 19% of their mean size (0.08 eV without RPBE)", "signs": "agree"}, "in_rev-vdW-DF2": {"copies_by_their_bonds": {"C to 3 Al and 2 Ni": 1}, "bonds_to_the_slab_Å": {"C–Al": "2.04 to 2.35", "C–Ni": "1.83"}, "mean_bader_charge_e": -1.85, "work_function_eV": 4.87, "largest_move_of_a_slab_atom_Å": 0.37, "the_last_copy's_wavenumbers_cm-1": "323 560 730", "structure_Å": "C 7.48 0.00 0.36"}}, {"copies": 4, "per_nm²": 4.3, "each_further_copy_eV": {"rev-vdW-DF2": 2.6, "r²SCAN+rVV10": 2.62, "optB88-vdW": 2.63, "RPBE": 3.01, "range": "0.41 eV, 15% of their mean size (0.03 eV without RPBE)", "signs": "agree"}, "mean_of_all_copies_eV": {"rev-vdW-DF2": 2.45, "r²SCAN+rVV10": 2.48, "optB88-vdW": 2.47, "RPBE": 2.85}, "in_rev-vdW-DF2": {"copies_by_their_bonds": {"C to 3 Al and 2 Ni": 4}, "bonds_to_the_slab_Å": {"C–Al": "2.02 to 2.51", "C–Ni": "1.78 to 1.79"}, "to_the_nearest_other_copy_Å": "4.99", "mean_bader_charge_e": -1.74, "work_function_eV": 4.91, "largest_move_of_a_slab_atom_Å": 0.28, "the_last_copy's_wavenumbers_cm-1": "352 574 806", "structure_Å": "C 9.15 2.35 0.48; C 4.16 2.35 0.48; C 2.50 7.05 0.48; C -2.49 7.05 0.48"}}, {"copies": 5, "per_nm²": 5.3, "mean_of_all_copies_eV": {"rev-vdW-DF2": 2.65, "r²SCAN+rVV10": 2.73, "optB88-vdW": 2.65, "RPBE": 3.03}, "in_rev-vdW-DF2": {"copies_by_their_bonds": {"C to 2 Al and 2 Ni": 4, "C to 3 Al and 2 Ni": 1}, "bonds_to_the_slab_Å": {"C–Al": "1.96 to 2.53", "C–Ni": "1.78 to 1.92"}, "to_the_nearest_other_copy_Å": "3.45 to 3.91", "mean_bader_charge_e": -1.67, "work_function_eV": 5.03, "largest_move_of_a_slab_atom_Å": 1.22, "the_last_copy_is_bonded": "C to 2 Al and 2 Ni", "the_last_copy's_wavenumbers_cm-1": "369 597 763", "structure_Å": "C 0.58 4.34 0.66; C 5.71 4.76 0.49; C 2.70 -0.18 0.50; C 9.34 0.93 0.97; C 2.60 7.13 0.55"}}, {"copies": 6, "per_nm²": 6.4, "mean_of_all_copies_eV": {"rev-vdW-DF2": 2.69, "r²SCAN+rVV10": 2.86, "optB88-vdW": 2.66, "RPBE": 3.09}, "in_rev-vdW-DF2": {"copies_by_their_bonds": {"C to 3 Al and 3 Ni": 1, "C to 2 Al and 4 Ni": 1, "C to 3 Al and 2 Ni": 1, "C to 2 Al and 2 Ni": 1, "C to 2 Al and 3 Ni": 1, "C to 4 Al and 2 Ni": 1}, "bonds_to_the_slab_Å": {"C–Al": "1.95 to 2.46", "C–Ni": "1.80 to 2.35"}, "to_the_nearest_other_copy_Å": "3.25 to 3.64", "copies_under_a_slab_atom": 2, "work_function_eV": 4.56, "largest_move_of_a_slab_atom_Å": 1.56, "the_last_copy_is_bonded": "C to 4 Al and 2 Ni", "the_last_copy's_wavenumbers_cm-1": "246 429 730", "structure_Å": "C 3.99 0.18 -0.47; C -1.37 4.94 0.07; C 2.32 6.07 0.66; C 3.88 9.35 0.85; C 1.37 2.47 0.33; C -2.65 7.91 0.44"}}, {"copies": 8, "per_nm²": 8.5, "mean_of_all_copies_eV": {"rev-vdW-DF2": 2.78, "r²SCAN+rVV10": 2.94, "optB88-vdW": 2.76, "RPBE": 3.17}, "in_rev-vdW-DF2": {"copies_by_their_bonds": {"C to 3 Al and 2 Ni": 3, "C to 3 Al and 3 Ni": 2, "C to 2 Al and 2 Ni": 2, "C to 2 Al and 4 Ni": 1}, "bonds_to_the_slab_Å": {"C–Al": "1.98 to 2.47", "C–Ni": "1.81 to 1.99"}, "to_the_nearest_other_copy_Å": "2.70 to 3.66", "copies_under_a_slab_atom": 2, "mean_bader_charge_e": -1.73, "work_function_eV": 4.82, "largest_move_of_a_slab_atom_Å": 1.62, "the_last_copy_is_bonded": "C to 2 Al and 2 Ni", "the_last_copy's_wavenumbers_cm-1": "368 523 698", "structure_Å": "C 4.50 0.87 -0.53; C -1.21 3.89 -0.35; C 1.89 3.85 -0.85; C 4.87 4.34 1.08; C 2.46 7.11 0.41; C 5.09 9.65 0.33; C 1.66 2.12 1.20; C -2.42 6.82 0.98"}}], "denser_layers": "With 9 copies PET-MAD's relaxations left no such layer: two copies came within bonding distance (26 starts); one of the slab's atoms left its site (6 starts). DFT didn't try that count. So the last row is where the search ended, and a real layer may saturate before or after it.", "unevenness": "In rev-vdW-DF2 these counts lie above patches of a thinner and a denser layer: 5 (0.34 eV a cell). Either the copies gather into islands, or the denser layer rebuilds the face, or the cell or the search missed a lower arrangement.", "whether_the_methods_agree_on_further_copies": {"margin_eV": 0.05, "on_each_member's_sign": {"agree": 2, "disagree": 0}, "on_each_pair's_order": {"agree": 1, "disagree": 0}}, "doubts": ["Some of these results are doubtful; see the notes after them."], "notes_on_the_results": {"doubts": ["With 5, 6, 8 in the cell, atoms of the slab move by up to 1.6 Å, which the listed structures don't show. So those energies include a lifting of atoms or a rebuilding of the face, which wasn't searched for itself. They can lie several eV a cell above the lowest, so no further copy's energy is listed between such a row and the next."]}, "run_times": ["a search for a fragment's layers with the learned potential PET-MAD (74 atoms): 673 s on 16 vCPUs (AMD EPYC).", "anneals by molecular dynamics, and relaxations with a learned potential, and not DFT, 5 runs (65 to 72 atoms): 81 to 92 s each on one shared H100.", "relaxations with a learned potential, and not DFT, 5 runs (65 to 72 atoms): 1 to 4 s each on one shared H100.", "rev-vdW-DF2 relaxation of a slab in our DFT code, 17 runs (64 to 72 atoms): 22 to 94 s each on 16 vCPUs (AMD EPYC).", "rev-vdW-DF2 single point on a slab in our DFT code, with a search for lower electronic states, 7 runs (64 to 72 atoms): 11 to 161 s each on 16 vCPUs (AMD EPYC).", "r²SCAN+rVV10 single point on a slab in our DFT code, with a search for lower electronic states, 6 runs (64 to 72 atoms): 55 to 95 s each on 16 vCPUs (AMD EPYC).", "optB88-vdW single point on a slab in our DFT code, with a search for lower electronic states, 6 runs (64 to 72 atoms): 19 to 28 s each on 16 vCPUs (AMD EPYC).", "RPBE single point on a slab in our DFT code, with a search for lower electronic states, 6 runs (64 to 72 atoms): 14 to 21 s each on 16 vCPUs (AMD EPYC).", "rev-vdW-DF2 force constants of an adsorbate by finite differences in our DFT code, 5 runs (65 to 72 atoms): 40 to 59 s each on 16 vCPUs (AMD EPYC)."]}